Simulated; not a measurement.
{"formula": "Ni5Pt6Sn", "space_group": "Immm", "property": "magnetocrystalline anisotropy and orbital moments", "method": {"name": "r²SCAN with spin–orbit coupling, in the projected form, by second variation, summed by tetrahedra", "program": "dft", "known_error": "On 20 ferromagnetic metals in our tests, given their measured structures and orders, it had the measured easy direction for 16 and the anisotropy constant within a factor of two for 10, but another order can reverse its sign. r²SCAN has no unique form for spins that can tilt. On 60 random magnets with small cells, in the DFT code but with smearing, older PAW data and coarser k-meshes, the spin–orbit part in its multicollinear form, which we trust less, differed from the projected form's by a median of 21%, and had the other sign for 6. In the projected form, second variation came within 10% of self-consistent runs for 56 of the 58 of those that had both."}, "notes": ["The anisotropy field is 2K/M, the magnetic hardness is √(K/μ₀M²), and the bound on the energy product is for a coercivity as large as that field.", "With so heavy an element, second variation can be a third off a self-consistent result.", "The anisotropy is for 0 K, and includes the dipolar energy. We haven't tested the orbital moments against measurements.", "An element's sites are numbered as they come in the structure.", "The remaining notes are on the crystal's structure and ground state.", "r²SCAN can give a metal moments that are too large, or that the real one lacks, and can choose the wrong order."], "structure": {"cell": {"a": 3.921, "b": 7.227, "c": 11.705}, "sites": [["Ni", "2a", 0, 0, 0], ["Ni", "4i", 0, 0, 0.3322], ["Ni", "4j", 0.5, 0, 0.1709], ["Pt", "4h", 0, 0.2683, 0.5], ["Pt", "8l", 0, 0.242, 0.1696], ["Sn", "2d", 0.5, 0, 0.5]], "relaxed_in": "r²SCAN", "starting_structure": "a calculated one from the Alexandria database"}, "values": {"anisotropy_constant_MJ_per_m3": 2.3, "anisotropy_energy_meV_per_magnetic_atom": 0.48, "easy_axis": "a", "hard_axis": "b", "direction_is_clear_of_the_k_point_error": true, "anisotropy_field_T": 14, "magnetic_hardness_parameter": 4.08, "bound_on_the_energy_product_kJ_per_m3": 34, "spin_magnetisation_T": 0.42, "orbital_moments_μB": {"spins along a": {"Ni1": 0.019, "Ni2": 0.011, "Ni3": 0.019, "Pt1": 0.066, "Pt2": 0.072, "Sn": -0.005}, "spins along c": {"Ni1": 0.033, "Ni2": 0.015, "Ni3": 0.019, "Pt1": 0.053, "Pt2": 0.086, "Sn": -0.006}}}, "ground_state": {"method": "r²SCAN", "program": "dft", "energy_above_hull_meV_per_atom": 27, "magnetic_order": "ferromagnetic"}, "notes_on_the_results": {"notes": ["Spin–orbit coupling is added to the collinear state by second variation. In r²SCAN the spin moments within atomic spheres are Ni1 1.08, Ni2 0.85, Ni3 0.98, Pt1 0.25, Pt2 0.28 μB.", "The easiest direction is a. Spins along c cost 0.48 meV per magnetic atom more, and along b, the hardest, 0.72. The barrier between the first two is K = 2.30 MJ/m³, to within about 0.11 from the k-points and how they are summed.", "In meV per magnetic atom, the energy along c less that along a is made of +0.52 from spin–orbit coupling in second variation with smearing, −0.04 from removing the smearing and +0.00 from the dipolar fields between the atoms (without a sample's shape). Half the change in each element's spin–orbit energy is Ni +0.02, Pt +0.52, Sn −0.01. That splits what two elements cause together equally between them, and would add up to the first part if second order were exact.", "Orbital moments are means over a site's atoms, projected on orthogonalised (Löwdin) atomic orbitals, in second variation, and positive where parallel to the atom's spin.", "The dipolar part is summed over the spin density of the run without spin–orbit coupling. It leaves out each atom's field on itself, taking an atom to be all the points that lie nearest to it.", "In its projected form, r²SCAN sees the spin density only along the direction that is being tested, so a tilt of the spins away from that direction has no exchange field.", "By the DFT code's own check, the state without spin–orbit coupling may be unstable. No lower one was sought, and it could have another anisotropy.", "The finest k-mesh has 10,125 points. The directions' energies are summed on it by tetrahedra, which have no smearing but converge more slowly with the k-mesh. The density, the spin and orbital moments and the elements' shares have a Gaussian smearing of 0.1 eV. The PAW data and the cutoff, of 627 eV, are the defaults of the DFT code."]}, "run_times": {"this_property": ["r²SCAN single point (12 atoms, 375 k-points, spin-polarised): 1.7 min on 8 vCPUs (Intel Xeon).", "NumPy and SciPy, dipolar sum over the spin density: 6 s on 8 vCPUs (Intel Xeon).", "r²SCAN single point with force-theorem magnetic anisotropy, continued from the converged state, 2 runs (12 atoms, 375 k-points, spin-polarised): 6.5 min (3,000-point k-mesh for the non-self-consistent bands) and 18 min (10,125-point k-mesh for the non-self-consistent bands) on 8 vCPUs (Intel Xeon).", "Together these used 3.5 vCPU-hours."]}}